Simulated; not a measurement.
{"formula": "W5Mo6Al", "space_group": "Immm", "property": "plasma frequency and Fermi velocity", "method": {"name": "r²SCAN", "program": "The DFT code and BoltzTraP2 26.3.1", "known_error": "In our tests on 28 metals, its plasma frequencies missed the measured ones by 13% in the median and were mostly too high, most of all in the magnets Fe and FeSn, at 1.7 and 2.6 times the measured."}, "caution": "Some of these results are doubtful; see the notes after them.", "structure": {"cell": {"a": 4.453, "b": 6.319, "c": 13.345}, "sites": [["W", "2a", 0, 0, 0], ["W", "4i", 0, 0, 0.3376], ["W", "4j", 0.5, 0, 0.1675], ["Mo", "4h", 0, 0.2545, 0.5], ["Mo", "8l", 0, 0.2481, 0.1683], ["Al", "2d", 0.5, 0, 0.5]], "relaxed_in": "r²SCAN", "starting_structure": "a calculated one from the Alexandria database"}, "values": {"plasma_frequency_eV": null, "rms_fermi_velocity_1e5_m_per_s": null, "resistivity_times_mean_free_path_1e-16_ohm_m2": null}, "ground_state": {"method": "r²SCAN", "program": "dft", "energy_above_hull_meV_per_atom": 68, "magnetic_order": "none"}, "notes_on_the_results": {"notes": ["The sums over the Fermi surface are at 300 K, without spin–orbit coupling. The plasma frequency is Drude's, unscreened. All electrons are taken to have one mean free path λ, which isn't calculated. Correlations that make electrons heavier are left out. The figures below failed a check, so they are only a guide, and aren't given as values.", "The plasma frequency is 4.33 eV along b, 4.17 along a and 3.52 along c, with a root mean square of 4.02. The root-mean-square velocity is 3.90 × 10⁵ m/s. On their own k-mesh, these sums have 0.64 states per eV and atom at the Fermi level.", "The resistivity times λ is 11.6 × 10⁻¹⁶ Ω m² along b, 12.4 along a and 16.6 along c, with a harmonic mean of 13.2.", "These figures fail our check of the slopes at some points, where the interpolated ones are about 7% too shallow."]}, "run_times": {"this_property": ["r²SCAN single point with band energies, 22 runs (12 atoms, 243 k-points): from 10 s (bands at 77 k-points) to 38 s (bands at 1,088 k-points) on 16 vCPUs, summing to 8.5 min.", "BoltzTraP2, band interpolation and Boltzmann transport, 4 runs (12 atoms): from 6 s (8 bands, 77 irreducible k-points) to 16 s (9 bands, 1,178 irreducible k-points) on 4 vCPUs (AMD EPYC), summing to 37 s.", "BoltzTraP2, band interpolation and Boltzmann transport, 2 runs (12 atoms, 9 bands): 56 s (3,306 irreducible k-points) and 7.2 min (9,786 irreducible k-points) on 32 vCPUs (AMD EPYC).", "Together these used 6.7 vCPU-hours."]}}